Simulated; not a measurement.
{"formula": "Tm2OS2", "space_group": "P2_1/c", "property": "band gap under pressure", "method": {"name": "r²SCAN, from cells of slightly less and more volume with the shape and atoms relaxed, at 0 K", "program": "our DFT code", "known_error": "In our tests of r²SCAN on nine mostly stiff crystals without moments, the gap's dE/d ln V was on average 1.0 eV from the measured one and its dE/dP 7 meV per GPa, though a soft crystal's error per GPa can be many times that; none of those tests used our PAW files with 4f in the core."}, "notes": ["With 4f held in the core, the band edges are those of the other electrons, and the real crystal may have a 4f level between them.", "The remaining notes are on the crystal's structure and ground state.", "Tm is calculated as trivalent, with its 4f electrons held in the core, so their moment and levels are left out. Its PAW file is pslibrary's, regenerated with an added f projector that was set by agreement with VASP.", "Tm's empty 4f level may really lie below the conduction band, and narrow the gap.", "The gap in r²SCAN is usually too narrow, unless a real 4f level lies inside it."], "values": {"gap_slope_with_pressure_meV_per_GPa": -17.0, "gap_slope_with_log_volume_eV": 1.75, "least_direct_gap_slope_with_log_volume_eV": 2.28, "hydrostatic_bulk_modulus_GPa": 103}, "structure": {"cell": {"a": 8.144, "b": 6.757, "c": 6.757, "beta": 99.61}, "sites": [["Tm", "4e", 0.0748, 0.1462, 0.3248], ["Tm", "4e", 0.3605, 0.5532, 0.2502], ["O", "4e", 0.1162, 0.0869, 0.65], ["S", "4e", 0.1813, 0.6309, 0.5802], ["S", "4e", 0.4246, 0.2226, 0.4693]], "relaxed_in": "r²SCAN", "starting_structure": "a calculated one from the Materials Project"}, "ground_state": {"method": "r²SCAN", "program": "our DFT code", "energy_above_hull_meV_per_atom": 19, "band_gap_eV": 3.08, "magnetic_order_without_4f_moments": "none"}, "notes_on_the_results": {"notes": ["With 2% less and more volume (steps of 0.02 in ln V), and the shape and atoms relaxed, the pressure changes by +2.15 and −1.96 GPa, which is a bulk modulus of 103 GPa. Each 1% of volume changes a by 0.41%, b by 0.24% and c by 0.32%, and the angles too.", "The r²SCAN gap changes by −36 meV when squeezed and by +34 meV when stretched, so dE/d ln V is 1.75 eV and dE/dP is −17.0 meV per GPa.", "The least direct gap changes by −49 meV when squeezed and by +43 meV when stretched, so its dE/d ln V is 2.28 eV and its dE/dP is −22.3 meV per GPa."]}, "run_times": {"this_property": ["Our DFT code, r²SCAN relaxation in a fixed cell, 9 runs (20 atoms, 120 k-points): from 23 s (2 steps) to 37 s (4 steps) on 16 vCPUs (AMD EPYC), summing to 4.3 min.", "Our DFT code, r²SCAN single point with band energies, 3 runs (20 atoms, 30 k-points, bands at 58 k-points): 7 to 14 s each on 16 vCPUs (AMD EPYC), summing to 33 s.", "Together these used 78 vCPU-minutes."]}}